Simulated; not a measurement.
{"formula": "ZnSe", "space_group": "Fm-3m", "property": "surface energy and work function", "of": {"face": "(2 1 0)", "termination": "half a plane of ZnSe, with ZnSe at 1.19 Å beneath it as cut"}, "method": {"name": "r²SCAN on a slab", "program": "dft"}, "notes": ["The cut leaves half of one plane on each side, and a face that ends in a whole plane can have very different values.", "The cut breaks 19.0 Zn–Se (2.66 Å) bonds per nm², for the two new faces together.", "The slab is bare and stoichiometric. A learned potential (PET-OMat) chose its cut and starting positions, from which r²SCAN relaxed it, with its middle held."], "caution": "Some of these results are doubtful; see the notes after them.", "structure": {"cell": {"a": 5.316}, "sites": [["Zn", "4a", 0, 0, 0], ["Se", "4b", 0.5, 0.5, 0.5]], "relaxed_in": "r²SCAN", "starting_structure": "a calculated one from the Materials Cloud three-dimensional crystals database, as copied in the data set Massive Atomic Diversity", "slab": {"atoms": 52, "thickness_A": 15.5, "surface_cell": {"a": 5.32, "b": 11.89, "gamma": 90.0}}}, "values": {"surface_energy_J_per_m2": null, "work_function_eV": null}, "ground_state": {"method": "r²SCAN", "program": "dft", "energy_above_hull_meV_per_atom": 319, "magnetic_order": "none"}, "notes_on_the_results": {"notes": ["More than 3.5 Å below the face, neighbouring atoms move 0.5 Å against each other as the slab relaxes, so it may no longer be a piece of this crystal. So its figures are unreliable, and none is given as a value.", "The remaining notes are on the crystal's structure and ground state.", "The crystal lies 319 meV per atom above another structure of this formula, a measured one (COD 9008857) in space group F-43m."], "on_the_method": {"known_error": "None applies, since it gives no value."}}, "run_times": {"this_property": ["The learned potential PET-OMat, first guess at the structure, which DFT may not use (2 atoms): 9 s on 4 vCPUs (Intel Xeon).", "The learned potential PET-OMat, screening and relaxations of candidate slabs, 4 runs (at most 112 atoms): from 28 s to 2.0 min (both of those: 1 face) on 16 vCPUs, summing to 4.8 min.", "r²SCAN relaxation in a fixed cell, 5 runs (cell with vacuum): from 10 s (12 atoms, 100 k-points, 4 steps) to 95 s (52 atoms, 28 k-points, 5 steps) on 16 vCPUs (AMD EPYC), summing to 3.1 min.", "r²SCAN single point, 5 runs: from 8 s (2 atoms, 6,655 k-points) to 53 s (4 atoms, 3,080 k-points) on 4 vCPUs (AMD EPYC), summing to 2.0 min.", "r²SCAN single point, 5 runs: from 25 s (4 atoms, 3,025 k-points) to 75 s (52 atoms, 55 k-points, cell with vacuum) on 16 vCPUs (AMD EPYC), summing to 3.5 min.", "Together these used 3.2 vCPU-hours.", "These runs were for 5 cuts of its faces together."]}}